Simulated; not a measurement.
{"formula": "BaMg2Ga3", "space_group": "Cmcm", "property": "Bader charges", "method": {"name": "r²SCAN, with Bader's analysis of the density", "program": "our DFT code", "known_error": "In our tests on over 100 crystals, our DFT code's and VASP's mean charges of an element differed by 0.01 e in the median, and by about 0.3 e at most, in perchlorates, where our DFT code's match a calculation with all the electrons."}, "notes": ["Sites are numbered by element in the order of the structure's list, and are given only where an element's atoms differ by 0.05 e or more.", "A Bader charge is not an oxidation state: in a salt it's usually smaller, and in an alloy it also counts how the atoms share the space.", "Our own script averages the atoms' charges, and gives any maximum of the density on a bond between two like atoms of a non-metal or metalloid to those atoms.", "Electrons between the atoms, as in an electride, count as an atom's unless the density has a maximum there."], "values": {"mean_charges_e": {"Ba": 1.19, "Mg": 1.42, "Ga": -1.34}, "charges_of_unlike_sites_e": {"Ga1": -1.42, "Ga2": -1.3}, "mean_basin_volumes_Å3": {"Ba": 28.5, "Mg": 8.7, "Ga": 33.5}}, "structure": {"cell": {"a": 10.095, "b": 8.73, "c": 6.649}, "sites": [["Ba", "4c", 0, 0.1862, 0.25], ["Mg", "8e", 0.2885, 0, 0], ["Ga", "4c", 0, 0.568, 0.25], ["Ga", "8g", 0.1333, 0.8132, 0.25]], "relaxed_in": "r²SCAN", "starting_structure": "a calculated one from the Alexandria database"}, "ground_state": {"method": "r²SCAN", "program": "our DFT code", "energy_above_hull_meV_per_atom": 65, "magnetic_order": "none"}, "run_times": {"this_property": ["Our DFT code, r²SCAN single point with Bader charges (12 atoms, 288 k-points): 47 s on 4 vCPUs (AMD EPYC)."]}}